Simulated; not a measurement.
{"formula": "C19H16ClNO2", "space_group": "P-1", "property": "effective masses", "method": {"name": "r²SCAN+rVV10 without spin–orbit coupling or phonons, as the bare bands' conductivity masses, averaged over each edge's carriers at 300 K", "program": "The DFT code and BoltzTraP2 26.3.1"}, "notes": ["A carrier's mass is the harmonic mean over directions.", "The distance to the next band is the least at one k-point, among the states within 0.1 eV of the edge.", "A density-of-states mass gives the effective density of states at 300 K, and can lie under the conductivity mass where a band isn't parabolic.", "Values are capped at 50 mₑ. A heavier mass is only rough, and the interpolation's noise can make it far too light.", "Coordinates of k are in the reciprocal axes of the conventional cell.", "The remaining notes are on the crystal's structure and ground state.", "In a crystal of molecules, the gap in r²SCAN+rVV10 was typically 35 to 45% narrower than by G₀W₀ in our tests."], "caution": "Some of these results are doubtful; see the notes after them.", "values": {"electron_mass_mₑ": 14, "electron_masses_by_direction_mₑ": {"at 11° from [1−10]": 7.5, "at 18° from c": 12, "at 27° from [110]": "over 50"}, "electron_density_of_states_mass_mₑ": 10, "effective_density_of_conduction_states_at_300_K_per_cm3": 8.2e+20, "conduction_bottom_at": "near k = (0.27, −0.25, 0)", "distance_to_the_next_conduction_band_eV": 0.11, "hole_mass_mₑ": 9.5, "hole_masses_by_direction_mₑ": {"along [1−10]": 3.5, "at 14° from [110]": 38, "normal to the ab plane": "over 50"}, "hole_density_of_states_mass_mₑ": 10, "effective_density_of_valence_states_at_300_K_per_cm3": 7.9e+20, "valence_top_at": "zone-boundary point k = (0.5, 0.5, −0.5)", "distance_to_the_next_valence_band_eV": 0.0}, "structure": {"cell": {"a": 7.953, "b": 10.059, "c": 10.48, "alpha": 109.2, "beta": 103.17, "gamma": 95.22}, "sites": [["C", "2i", 0.0174, 0.2839, 0.4019], ["C", "2i", 0.0494, 0.8751, 0.6545], ["C", "2i", 0.1336, 0.7096, 0.2877], ["C", "2i", 0.1781, 0.4383, 0.3241], ["C", "2i", 0.1868, 0.5941, 0.1803], ["C", "2i", 0.2055, 0.0886, 0.0208], ["C", "2i", 0.2101, 0.4615, 0.1977], ["C", "2i", 0.2364, 0.9634, 0.043], ["C", "2i", 0.2547, 0.5174, 0.9686], ["C", "2i", 0.2585, 0.355, 0.0978], ["C", "2i", 0.281, 0.5494, 0.8524], ["C", "2i", 0.28, 0.3814, 0.9763], ["C", "2i", 0.2948, 0.2216, 0.1197], ["C", "2i", 0.3253, 0.4504, 0.7455], ["C", "2i", 0.3271, 0.281, 0.866], ["C", "2i", 0.3449, 0.3155, 0.753], ["C", "2i", 0.3591, 0.9694, 0.1637], ["C", "2i", 0.417, 0.227, 0.2417], ["C", "2i", 0.4495, 0.1013, 0.2627], ["H", "2i", 0.049, 0.067, 0.3062], ["H", "2i", 0.0161, 0.6685, 0.3102], ["H", "2i", 0.0794, 0.6541, 0.5617], ["H", "2i", 0.0756, 0.9078, 0.5703], ["H", "2i", 0.1074, 0.7955, 0.2484], ["H", "2i", 0.1067, 0.0842, 0.9286], ["H", "2i", 0.1376, 0.314, 0.487], ["H", "2i", 0.1712, 0.9047, 0.7388], ["H", "2i", 0.1623, 0.8607, 0.968], ["H", "2i", 0.2374, 0.7519, 0.3865], ["H", "2i", 0.2651, 0.6544, 0.85], ["H", "2i", 0.3432, 0.4741, 0.6553], ["H", "2i", 0.349, 0.1779, 0.8704], ["H", "2i", 0.3803, 0.8708, 0.1801], ["H", "2i", 0.4864, 0.3292, 0.3207], ["H", "2i", 0.4549, 0.8933, 0.6428], ["O", "2i", 0.056, 0.3226, 0.2883], ["O", "2i", 0.2519, 0.5167, 0.4442], ["N", "2i", 0.2083, 0.6198, 0.0694], ["Cl", "2i", 0.3907, 0.1891, 0.6117]], "relaxed_in": "r²SCAN+rVV10", "starting_structure": "a measured one from the Crystallography Open Database"}, "ground_state": {"method": "r²SCAN+rVV10", "program": "dft", "energy_above_hull_meV_per_atom": 213, "magnetic_order": "none"}, "notes_on_the_results": {"notes": ["Electrons, whose edge lies at a point near k = (0.27, −0.25, 0): 7.46 mₑ at 11° from [1−10], 12.1 at 18° from c and 730 at 27° from [110], with a harmonic mean of 13.7. Their density-of-states mass, with all bands and valleys, is 10.2 mₑ. At the edge's own wavevector, the next band lies 0.21 eV higher. Among the states within 0.1 eV of the edge, that vertical distance falls to about 0.11 eV.", "Holes, whose edge lies at the zone-boundary point k = (0.5, 0.5, −0.5): 3.51 mₑ along [1−10], 37.5 at 14° from [110] and 190 normal to the ab plane, with a harmonic mean of 9.47. Their density-of-states mass, with all bands and valleys, is 10.0 mₑ. At the edge's own wavevector, the next band lies 0.22 eV lower. Among the states within 0.1 eV of the edge, that vertical distance falls to zero.", "HSE06 puts the conduction bottom at zone-boundary point k = (0.5, 0, 0), so the electrons' masses may differ from these.", "The remaining notes are on the crystal's structure and ground state.", "Its volume ends 8% smaller than in the measured structure from which it began. The calculation leaves out thermal and zero-point expansion."], "on_the_method": {"known_error": "We have no test on crystals of molecules or on bands as narrow as its electrons' and holes', whose masses depend strongly on the functional, and whose real carriers often hop as small polarons."}}, "run_times": {"this_property": ["r²SCAN+rVV10 single point with band energies, 6 runs (78 atoms, 12 k-points): from 15 s (bands at 2 k-points) to 3.7 min (bands at 320 k-points) on 16 vCPUs, summing to 9.1 min.", "BoltzTraP2, band interpolation and Boltzmann transport (78 atoms, 7 bands, 369 irreducible k-points): 4 s on 4 vCPUs (AMD EPYC).", "Together these used 2.4 vCPU-hours."]}}